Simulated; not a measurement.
{"formula": "La3NiSi3", "space_group": "Imm2", "property": "plasma frequency and Fermi velocity", "method": {"name": "r²SCAN", "program": "The DFT code and BoltzTraP2 26.3.1", "known_error": "In our tests on 28 metals, its plasma frequencies missed the measured ones by 13% in the median and were mostly too high, most of all in the magnets Fe and FeSn, at 1.7 and 2.6 times the measured."}, "notes": ["BoltzTraP2 interpolated the bands from 554 irreducible k-points. The sums over the Fermi surface are at 300 K, without spin–orbit coupling. The plasma frequency is Drude's, unscreened. All electrons are taken to have one mean free path λ, which isn't calculated. Correlations that make electrons heavier are left out.", "These are the figures of the magnetic order that is given, and can change much with that order."], "caution": "The crystal's structure or ground state is in some doubt; see the notes after the results.", "structure": {"cell": {"a": 4.088, "b": 4.414, "c": 18.307}, "sites": [["La", "2a", 0, 0, 0], ["La", "2a", 0, 0, 0.3647], ["La", "2b", 0, 0.5, 0.6797], ["Ni", "2b", 0, 0.5, 0.1131], ["Si", "2a", 0, 0, 0.5499], ["Si", "2a", 0, 0, 0.8166], ["Si", "2b", 0, 0.5, 0.2373]], "relaxed_in": "r²SCAN", "starting_structure": "a calculated one from the Materials Project"}, "values": {"plasma_frequency_eV": 1.85, "rms_fermi_velocity_1e5_m_per_s": 2.21, "resistivity_times_mean_free_path_1e-16_ohm_m2": 35.5, "lowest_plasma_frequency_eV": 1.01, "highest_plasma_frequency_eV": 2.41, "resistivity_times_mean_free_path_along_best_axis_1e-16_ohm_m2": 23.0, "resistivity_times_mean_free_path_along_worst_axis_1e-16_ohm_m2": 90.8, "spin_polarisation_of_current_percent": 31}, "ground_state": {"method": "r²SCAN", "program": "dft", "energy_above_hull_meV_per_atom": 27, "magnetic_order": "ferromagnetic", "kind_of_order_is_decided_in_this_method": false}, "notes_on_the_results": {"notes": ["The plasma frequency is 2.41 eV along a, 1.84 along b and 1.01 along c, with a root mean square of 1.85.", "The resistivity times λ is 23.0 × 10⁻¹⁶ Ω m² along a, 33.4 along b and 90.8 along c, with a harmonic mean of 35.5.", "The mean plasma frequency is 1.50 eV for the majority spin and 1.08 eV for the minority spin, which add in squares. In these sums the two spins have 0.36 and 0.27 states per eV and atom, with root-mean-square velocities of 2.36 and 1.99 × 10⁵ m/s. With one relaxation time, the current's spin polarisation is 31%, in favour of the majority spin.", "The remaining notes are on the crystal's structure and ground state.", "Learned potentials relaxed some other structures of this formula and put them higher, and DFT didn't calculate them, so one may still be lower.", "The magnetic order is undecided, since a rougher run with opposed spins, which are slight within the atomic spheres, ended near or below parallel spins and wasn't followed up. DFT often gives a metal weak moments that the real one lacks, so this one's may not be real."]}, "run_times": {"this_property": ["r²SCAN single point with band energies, 5 runs (7 atoms, 512 k-points, spin-polarised): from 32 s (bands at 93 k-points) to 48 s (bands at 554 k-points) on 16 vCPUs (AMD EPYC), summing to 3.4 min.", "BoltzTraP2, band interpolation and Boltzmann transport, 3 runs (7 atoms, 9 bands): from 4 s (214 irreducible k-points) to 7 s (554 irreducible k-points) on 4 vCPUs (AMD EPYC), summing to 16 s.", "Together these used 55 vCPU-minutes."]}}